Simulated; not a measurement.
{"formula": "NdVO3", "space_group": "P-1", "property": "lattice thermal conductivity", "of": {"temperature_K": 600}, "method": {"name": "the phonons' Boltzmann equation with three-phonon, four-phonon and isotope scattering but none by spins, and wave-like tunnelling between branches, on forces from r²SCAN+U", "program": "Our DFT code, phono3py 4.13 and FourPhonon 1.3, with our own scripts for the force constants", "known_error": "Our test against measurement left out runs that failed such a check."}, "notes": ["The crystal is taken as perfectly ordered, and any mixing of its elements on one kind of site, as in a solid solution, would usually lower the conductivity, and greatly if their masses differ widely.", "The forces are those of the antiferromagnetic state that was calculated, at 0 K. Heat that the spins carry is left out, and so is their scattering of phonons. That scattering would lower the lattice's part, above all where the spins are disordered. In our test at 300 K, MnF₂, MnO and MnTe, and NiO and Fe₂O₃ with a U, came out at 0.7 to 1.4 times their measured conductivities, but Cr₂O₃ at 3.4 times.", "An element's sites are numbered in the order in which the structure lists them.", "Wavevectors q are in the reciprocal axes of the conventional cell.", "Our tests of these vibrations against measurement had no crystal with a partly filled 4f shell in the core.", "The remaining notes are on the crystal's structure and ground state.", "Nd is calculated as trivalent, with its 4f electrons held in the core, so their moment and levels are left out. Its PAW file is pslibrary's, regenerated with an added f projector that was set by agreement with VASP.", "In our tests on oxides, the gap in r²SCAN with a U missed measured ones by 0.5 eV on average, and was about as often too wide as too narrow.", "r²SCAN+U can choose the wrong magnetic order, or give one to a crystal that really has none.", "With a U, an order of the d orbitals can distort a crystal far more than it really does."], "caution": "Some of these results are doubtful; see the notes after them.", "structure": {"cell": {"a": 5.445, "b": 5.587, "c": 7.827, "alpha": 89.75, "beta": 89.77, "gamma": 88.69}, "sites": [["Nd", "2i", 0.0072, 0.5504, 0.2501], ["Nd", "2i", 0.484, 0.0532, 0.2497], ["V", "1a", 0, 0, 0], ["V", "1b", 0, 0, 0.5], ["V", "1e", 0.5, 0.5, 0], ["V", "1h", 0.5, 0.5, 0.5], ["O", "2i", 0.0886, 0.023, 0.7545], ["O", "2i", 0.2009, 0.2878, 0.4537], ["O", "2i", 0.2104, 0.2978, 0.046], ["O", "2i", 0.2936, 0.792, 0.4543], ["O", "2i", 0.2941, 0.793, 0.0449], ["O", "2i", 0.4145, 0.5246, 0.7453]], "relaxed_in": "r²SCAN+U (U = 1 eV on V)", "starting_structure": "a calculated one from the Materials Project"}, "values": {"conductivity_W_per_m_K": null}, "ground_state": {"method": "r²SCAN+U", "program": "our DFT code", "energy_above_hull_meV_per_atom": 0, "magnetic_order_without_4f_moments": "antiferromagnetic"}, "notes_on_the_results": {"notes": ["Those differ slightly, which adds to the error of any difference between the runs, and can by itself fail a check.", "The conductivity isn't settled, since the fitted force constants miss the cubic forces by 32.0%, where the limit is 25%. That is a failure of the fit, which in a magnet or a metal can come of the electrons changing their state as the atoms move.", "The solution itself came to 3.43 W/(m K), as a mean over directions. That and the figures below may be far off, and count as no values. The force constants were fitted to the forces in 70 randomly displaced supercells, with Born charges found by perturbation theory in our DFT code with PBEsol+U, on the crystal as relaxed in that, with a U of 2.4 eV on V.", "By direction, the solution came to 3.69 W/(m K) along a, 3.10 along b and 3.50 along c, and its principal values are 2.98, 3.41 and 3.91. The lowest lies 26° from b.", "The heat capacity is 3.26 MJ/(m³ K). In displacements as large as classical thermal motion's, the cubic forces are 21% of the harmonic ones. The strongest bonds set that figure, which says little of a loosely held atom. Over all the modes, most of which carry little heat, the phonons' widths are on average 4.1% of their frequencies. Four-phonon collisions make 8% of the scattering of those that carry the heat.", "Half of the heat is carried by phonons below 61 cm⁻¹, and nine tenths below 235, in a spectrum that reaches 677. Half is carried by free paths of over 31 nm, in modes that hold 0.36% of the heat capacity. Half is carried by phonons that are faster than 3.1 km/s, and half by those that live longer than 9.2 ps. These medians follow whichever modes still carry the heat, so more scattering can raise them.", "By frequency, in steps of 50 cm⁻¹ from zero, the shares of the heat are 38, 44, 4, 1, 4, 3 and 2%, with 4% above 350. By branch, counted from the lowest at each wavevector, the first 6 carry 23, 27, 30, 2, 1 and 1%, and the other 54 together 16%.", "These are the 8 modes with the largest shares of the heat on this mesh of 315 wavevectors, each with its number of equivalent wavevectors, its frequency, speed and lifetime, and their joint share: branch 3 at q = (1/9, 0, 0), ×2, 44 cm⁻¹, 6.3 km/s, 34 ps, 7.9%; branch 3 at q = (0, 0, 1/5), ×2, 54 cm⁻¹, 5.9 km/s, 14 ps, 4.0%; branch 2 at q = (0, 1/7, 0), ×2, 33 cm⁻¹, 3.7 km/s, 22 ps, 2.5%; branch 3 at q = (0, 1/7, 0), ×2, 49 cm⁻¹, 5.0 km/s, 12 ps, 2.4%; branch 2 at q = (0, 0, 1/5), ×2, 32 cm⁻¹, 3.6 km/s, 22 ps, 2.3%; branch 1 at q = (0, 0, 1/5), ×2, 31 cm⁻¹, 3.5 km/s, 21 ps, 2.1%; branch 3 at q = (1/9, 0, −1/5), ×2, 70 cm⁻¹, 5.6 km/s, 10 ps, 2.0%; branch 3 at q = (1/9, 0, 1/5), ×2, 67 cm⁻¹, 5.5 km/s, 9.6 ps, 1.8%. The modes nearest Γ also stand for the longer waves that the mesh misses, so their shares, and those of the lowest frequencies, depend on the mesh.", "It would be 8% higher without four-phonon scattering, the same with one isotope of each element, and the same by relaxation times, which treat every collision as resisting the flow. Tunnelling between modes gives 18% of it, or 0.62 W/(m K), which is left out of the shares of the heat above. Our own correction for the longest sound waves, which phono3py's mesh samples poorly, gives 16% of the conductivity. In grains of 100 nm, whose walls scatter every phonon, it is 2.60 W/(m K), or 76% as much. That includes 0.62 W/(m K) of tunnelling, which was calculated again with the walls' scattering added to the modes' widths. Of the heat in those grains, tunnelling aside, half is carried below 68 cm⁻¹ and nine tenths below 276, and the lowest three branches carry 72%. With tunnelling, the conductivity within such a grain is 2.68 W/(m K) along a, 2.48 along b and 2.64 along c. Tunnelling isn't calculated again for the mean values without four-phonon scattering and with one isotope of each element, but is held at 0.62 W/(m K).", "By the fitted force constants, the lowest optical mode at Γ is 89 cm⁻¹, moving the atoms mostly along c, with 89% of its kinetic energy on Nd (45% on Nd1 and 44% on Nd2); and the lowest mode of the waves that double the cell, at q = (1/2, 1/2, 0), is 66 cm⁻¹, with 85% of its kinetic energy on Nd (75% on Nd1). A mode can be low because its atoms are heavy, so these shares needn't show which atom is held most loosely.", "At 600 K its phonons are strongly damped. Heat then also shifts their frequencies, which is left out, and can change the value by a third or more. The 4f levels of Nd, which scatter phonons and hold heat in a real crystal, are left out.", "A separate calculation of its harmonic spectrum, by frozen waves, found no imaginary mode at its own wavevectors.", "The remaining notes are on the crystal's structure and ground state.", "The crystal's structure is within 0.1 Å of space group P2_1/m.", "The crystal's relaxation began in space group Pnma with 20 atoms in the primitive cell, and didn't keep that symmetry.", "Against the structure on which the magnetic orders were first compared, the lowest one's relaxation strains the crystal by up to 2.0% and shifts atoms by up to 0.05 Å."]}, "run_times": {"this_property": ["Drawing of randomly displaced supercells: 6 s on 4 vCPUs (AMD EPYC).", "Our DFT code, r²SCAN+U single point, 71 runs (spin-polarised): from 2.2 min (120 atoms, 6 k-points) to 30 min (200 atoms, 12 k-points) on 16 vCPUs, summing to 8.3 h.", "Our DFT code, r²SCAN+U single point, with its SCF unconverged (200 atoms, 4 k-points, spin-polarised): 4.8 h on 16 vCPUs (AMD EPYC).", "Our DFT code, r²SCAN+U single point, with its SCF unconverged, 2 runs (200 atoms, 12 k-points, spin-polarised): 3.3 to 5.8 h each on 32 vCPUs (AMD EPYC).", "Our DFT code, r²SCAN+U single point (200 atoms, 4 k-points, spin-polarised): 3.2 h on 32 vCPUs (Intel Xeon).", "Our DFT code, r²SCAN+U single point (120 atoms, 6 k-points, spin-polarised): 18 min on 16 vCPUs (AMD EPYC).", "Our DFT code, r²SCAN+U single point, out of memory (200 atoms, 12 k-points, spin-polarised): 34 s on 32 vCPUs (AMD EPYC).", "Our DFT code, PBEsol+U single point, 2 runs (40 atoms, 3×3×3 k-mesh, spin-polarised): 23 to 26 s each on 16 vCPUs (AMD EPYC).", "Our DFT code, PBEsol+U search for the lowest filling of the orbitals (40 atoms, 8 k-points, spin-polarised, light settings): 4.5 min on 4 vCPUs (AMD EPYC).", "Our DFT code, PBEsol+U relaxation, 2 runs (40 atoms, spin-polarised): 2.9 min (90 k-points, 2 steps) and 9.7 min (3×3×3 k-mesh, 13 steps) on 16 vCPUs (AMD EPYC).", "Our DFT code, PBEsol+U single point with band energies, 2 runs (40 atoms, 90 k-points, spin-polarised): 67 s (bands at 24 k-points) and 3.4 min (bands at 112 k-points) on 16 vCPUs (AMD EPYC).", "Our DFT code, PBEsol+U DFPT permittivity and Born charges with their ground state (40 atoms, 48 k-points, 4×4×4 k-mesh for the field's response in a reduced basis, spin-polarised): 11 min on 32 vCPUs (AMD EPYC).", "phono3py and FourPhonon, phonon Boltzmann transport with three-phonon scattering and randomly sampled four-phonon processes, after a fit of force constants to given forces (20 atoms, 315 three-phonon q-points): 14 min on 16 vCPUs (AMD EPYC).", "Together these used 624 vCPU-hours."]}}